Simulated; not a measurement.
{"formula": "La2Ru4Ge3P", "space_group": "P4mm", "property": "relaxed structure and formation energy", "method": {"name": "r²SCAN", "program": "dft", "known_error": "On alloys and other crystals with few anions or none in our tests, it missed measured formation enthalpies by 0.05 eV per atom and volumes by 1.5% on average. Its competing phases and elements may have used any of our builds. Put on one zero, their energies agreed within 0.13 meV per atom in nine of ten, but about one magnetic run in fifty ended in another state."}, "notes": ["A learned potential took the relaxation's first steps, and DFT finished it. No distortion of lower symmetry was looked for, except any that an order of spins or orbitals brings, so the crystal may be unstable against one.", "The hull is built from a list of measured and predicted phases of these elements, in the same method. Most of those were relaxed by a learned potential and then loosely by DFT, which in a few left the potential's cell as it was.", "In our tests the cohesive energies of 22 transition metals missed by 0.4 eV per atom on average, and a compound carries its elements' errors in proportion.", "The states at the Fermi level are averaged over about 0.1 eV.", "A label such as La1 counts that element's sites, in the structure's order.", "Our list of phases has no other structure of this formula, so none was compared."], "values": {"formation_energy_eV_per_atom": -0.852, "energy_above_hull_meV_per_atom": 3, "cohesive_energy_eV_per_atom": 5.66, "band_gap_eV": 0.0, "states_at_fermi_level_per_eV_per_atom": 0.39, "unenhanced_sommerfeld_coefficient_mJ_per_K2_per_mol_of_atoms": 0.93, "density_g_per_cm3": 8.41, "volume_Å3_per_atom": 18.38, "magnetic_order": "none", "dimensions_of_bonding": 3, "is_polar": true, "nearest_neighbours_Å": {"Ru–P": 2.34, "Ru–Ge": 2.42, "La–Ru": 3.26, "La–Ge": 3.29}, "neighbours": {"La1": "8 Ru (4 at 3.26 and 4 at 3.31 Å), 4 Ge at 3.30 Å and 4 P at 3.34 Å [2 more Ge at 3.72 to 3.73 Å]", "La2": "8 Ge (4 at 3.29 and 4 at 3.32 Å) and 8 Ru (4 at 3.30 and 4 at 3.42 Å) [1 more Ge at 3.70 Å]", "Ru1": "4 Ge (2 at 2.42 and 2 at 2.43 Å), 4 Ru at 3.00 Å and 4 La (2 at 3.30 and 2 at 3.31 Å)", "Ru2": "2 P at 2.34 Å, 2 Ge at 2.46 Å, 4 Ru at 3.00 Å and 4 La (2 at 3.26 and 2 at 3.42 Å)", "Ge1": "4 Ru at 2.43 Å, 1 Ge at 2.77 Å and 4 La at 3.29 Å [1 more La at 3.72 Å]", "Ge2": "4 Ru at 2.46 Å, 1 Ge at 2.77 Å and 4 La at 3.32 Å [1 more La at 3.73 Å]", "Ge3": "4 Ru at 2.42 Å, 1 P at 2.85 Å and 4 La at 3.30 Å [1 more La at 3.70 Å]", "P": "4 Ru at 2.34 Å, 1 Ge at 2.85 Å and 4 La at 3.34 Å"}, "lowest_mixture_of_other_formulas": [{"formula": "LaRu2Ge2", "space_group": "I4/mmm", "share_of_atoms": 0.5, "formation_energy_eV_per_atom": -0.738, "structure_is_from": "the Materials Project"}, {"formula": "LaRu2GeP", "space_group": "I4mm", "share_of_atoms": 0.5, "formation_energy_eV_per_atom": -0.974, "structure_is_from": "OQMD"}], "energy_above_that_mixture_meV_per_atom": 3}, "structure": {"cell": {"a": 4.239, "c": 10.224}, "sites": [["La", "1a", 0, 0, 0], ["La", "1b", 0.5, 0.5, 0.4958], ["Ru", "2c", 0.5, 0, 0.2482], ["Ru", "2c", 0.5, 0, 0.7581], ["Ge", "1a", 0, 0, 0.364], ["Ge", "1a", 0, 0, 0.6351], ["Ge", "1b", 0.5, 0.5, 0.1338], ["P", "1b", 0.5, 0.5, 0.8552]], "relaxed_in": "r²SCAN", "before_relaxation": {"source": "a calculated one, made by putting other elements into a structure from the Materials Project or the Crystallography Open Database and relaxing it with the learned potential PET-OMat", "space_group": "P4mm", "cell": {"a": 4.256, "c": 10.249}, "sites": [["La", "1a", 0, 0, 0], ["La", "1b", 0.5, 0.5, 0.4952], ["Ru", "2c", 0.5, 0, 0.2471], ["Ru", "2c", 0.5, 0, 0.7583], ["Ge", "1a", 0, 0, 0.3649], ["Ge", "1a", 0, 0, 0.6337], ["Ge", "1b", 0.5, 0.5, 0.1299], ["P", "1b", 0.5, 0.5, 0.8571]]}}, "notes_on_the_results": {"notes": ["Through its 4 P, La1 shares edges with 4 La, and corners with 4 La (La–P–La 127°). That count leaves out Ru and Ge.", "The formation energy is relative to double hcp La, hcp Ru, diamond Ge and black P (measured enthalpies usually start from red P or else from white P, which lies higher).", "No lower state came from starting with parallel or opposed spins."]}, "run_times": {"relaxation_and_ground_state": ["The learned potential PET-MAD, first guess at the structure, which DFT may not use (10 atoms): 22 s on 4 vCPUs (Intel Xeon).", "r²SCAN single point, 9 runs (10 atoms): from 13 s (196 k-points, light settings) to 38 s (196 k-points, spin-polarised, light settings) on 4 vCPUs (AMD EPYC), summing to 3.4 min.", "r²SCAN single point, 3 runs (20 atoms, spin-polarised, light settings): from 27 s (98 k-points) to 34 s (108 k-points) on 16 vCPUs, summing to 91 s.", "r²SCAN relaxation (10 atoms, 196 k-points, 6 steps): 40 s on 4 vCPUs (AMD EPYC).", "r²SCAN single point with band energies (10 atoms, 256 k-points, bands at 126 k-points): 15 s on 16 vCPUs (AMD EPYC).", "Together these used 46 vCPU-minutes."]}}